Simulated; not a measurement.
{"series": "HfO2 with 4 X on cation sites and 4 Ta on cation sites, in a cell of 32 formula units, stress-free", "what_changes": "the element X", "about": "These values are gathered from the members' own records, and the series may have further members that aren't given here. A pair of members is compared in the methods that have both. The methods disagree on it if two put it in opposite orders, each by more than any stated margin, and it's otherwise too close to tell if one is within that margin. Signs are counted likewise. A percentage is null where the mean size is within the margin. Agreement between methods doesn't show that they're right.", "quantities": [{"quantity": "the monoclinic (P2₁/c) phase's energy over the polar phase's, in meV per formula unit"}, {"quantity": "the tetragonal (P4₂/nmc) phase's energy over the polar phase's, in meV per formula unit"}, {"quantity": "the polar phase's gap, in eV", "methods_and_checks": ["DFT, from structures that the learned potential PET-MAD proposed. Each semilocal functional has its own relaxations, and any other method is a single point on those of r²SCAN+rVV10. The gap counts a defect's level. The nearest checks against measurements follow. The HSE06 gap, against a film of Hf0.5Zr0.5O2: 6% too high on 1 value (mark 10%). This met our marks."], "agreement": {"margin": 0.03, "all methods": {"on_each_pair's_order": {"agree": 2, "disagree": 10, "too_close_to_tell": 16}}, "PBEsol against r²SCAN+rVV10": {"on_each_pair's_order": {"disagree": 0, "too_close_to_tell": 13}, "mean_difference": -0.489, "mean_absolute_difference_as_percent_of_the_mean_size": 11.9}, "LDA against r²SCAN+rVV10": {"on_each_pair's_order": {"agree": 10, "disagree": 4, "too_close_to_tell": 14}, "mean_difference": -0.542, "mean_absolute_difference_as_percent_of_the_mean_size": 13.2}, "HSE06 against r²SCAN+rVV10": {"on_each_pair's_order": {"disagree": 0, "too_close_to_tell": 13}, "mean_difference": 1.15, "mean_absolute_difference_as_percent_of_the_mean_size": 28.1}, "r²SCAN against r²SCAN+rVV10": {"on_each_pair's_order": {"agree": 6, "disagree": 1, "too_close_to_tell": 8}, "mean_difference": 0.0467, "mean_absolute_difference_as_percent_of_the_mean_size": 1.1}}}, {"quantity": "the barrier to uniform reversal by the tetragonal structure, in meV per formula unit"}, {"quantity": "the barrier to uniform reversal across the cation planes, in meV per formula unit"}, {"quantity": "the barrier on the lowest free path found, in meV per formula unit"}, {"quantity": "the polarisation that reverses by the tetragonal structure, in μC/cm²", "methods_and_checks": ["DFT, from structures that the learned potential PET-MAD proposed. Each semilocal functional has its own relaxations, and any other method is a single point on those of r²SCAN+rVV10. The nearest checks against measurements follow, for r²SCAN+rVV10. The polarisation by the tetragonal route, against spontaneous ones inferred from Y-doped HfO2 films: 12% off on 3 values (mark 20%). This met our marks. That polarisation, against √3 times the remanent one of (111) HfO2 films with Ce, Y or Zr: 2.1 times as large on 5 values (mark 20%); the changes are 46% off; 2 of 2 go the right way. This missed our marks. A remanent value counts only the part of a film that is polar and switches."]}, {"quantity": "the polarisation that reverses across the cation planes, in μC/cm²", "methods_and_checks": ["DFT, from structures that the learned potential PET-MAD proposed. Each semilocal functional has its own relaxations, and any other method is a single point on those of r²SCAN+rVV10. The nearest checks against measurements follow, for r²SCAN+rVV10. The polarisation by the tetragonal route, against spontaneous ones inferred from Y-doped HfO2 films: 12% off on 3 values (mark 20%). This met our marks. That polarisation, against √3 times the remanent one of (111) HfO2 films with Ce, Y or Zr: 2.1 times as large on 5 values (mark 20%); the changes are 46% off; 2 of 2 go the right way. This missed our marks. A remanent value counts only the part of a film that is polar and switches."]}]}